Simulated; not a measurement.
{"formula": "CdCr2Se4", "space_group": "Fd-3m", "property": "sound speeds, the Debye temperature, and rough estimates of the thermal conductivity", "method": {"name": "Christoffel's equation for sound, starting from the crystal as relaxed in PBEsol", "program": "dft", "run_in": "PBEsol", "by_quantity": ["Debye temperature, longitudinal speed of sound, transverse speed of sound: PBEsol, from the elastic constants"], "in_general": "The elastic constants, from strained cells in the ground state's own method, give the speeds and the Debye temperature. Cahill's model gives the conductivity of a glass, and Slack's formula a rough one for the crystal, with no scattering calculated and the anharmonicity guessed from Poisson's ratio. In our test on 51 measured crystals, with r²SCAN's elastic constants, Slack's was typically off by a factor of 2.6, either way. The ground state's own program gives the stresses. Our own scripts fit the elastic constants to them, and apply the published formulas."}, "structure": {"origin_choice": 2, "cell": {"a": 10.676}, "sites": [["Cd", "8a", 0.125, 0.125, 0.125], ["Cr", "16d", 0.5, 0.5, 0.5], ["Se", "32e", 0.2654, 0.2654, 0.2654]], "relaxed_in": "PBEsol", "starting_structure": "a measured one from the Crystallography Open Database"}, "values": {"longitudinal_sound_speed_of_a_polycrystal_in_km/s": 4.35, "shear_sound_speed_of_a_polycrystal_in_km/s": 2.1, "Debye_mean_of_the_sound_speeds_in_km/s": 2.35, "highest_sound_speed_in_any_direction_in_km/s": 4.55, "lowest_sound_speed_in_any_direction_in_km/s": 1.72, "acoustic_impedance_of_a_polycrystal_in_MRayl": 25.3, "Debye_temperature_from_the_elastic_constants_in_K": 251, "least_lattice_thermal_conductivity_at_300_K_by_Cahill's_model_in_W/(m_K)": 0.58, "lattice_thermal_conductivity_at_300_K_by_Slack's_formula_in_W/(m_K)": 1.3}, "notes_on_the_results": {"notes": ["Sound, from the elastic constants by the DFT code's PBEsol: in a polycrystal 4.35 km/s lengthwise and 2.10 in shear, from a bulk modulus of 75.7 GPa, a shear modulus of 25.7 GPa and a density of 5.81 g/cm³. Its acoustic impedance is 25.3 MRayl.", "The three waves' speeds in km/s are 4.12, 2.40 and 2.40 along a. Over all directions they range from 1.72 to 4.55.", "Debye temperature: 251 K, from a mean speed of 2.35 km/s, which is over the single crystal's directions and weights the slowest waves most.", "Cahill's model gives 0.58 W/(m K) at 300 K for the conductivity that its lattice would have as a glass, which is roughly the least that it could have.", "Slack's formula gives 1.3 W/(m K) at 300 K, for 14 atoms in the primitive cell and a Grüneisen parameter of 2.11, which is only guessed from Poisson's ratio, 0.35. No scattering of phonons was calculated."]}, "run_times": {"this_calculation": ["PBEsol relaxation in a fixed cell for the elastic constants, 3 runs (14 atoms, 9×9×9 k-mesh, spin-polarised): from 25 s (2 steps) to 2.6 min (4 steps) on 16 vCPUs, summing to 4.6 min."]}}